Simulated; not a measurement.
{"material": "amorphous Ga₂O₃", "defect": "interstitial Cl", "method": "These results are calculated by density functional theory, in the hybrid HSE06 unless a key names another functional. The film is modelled by 6 periodic cells, with no surface, which were chosen from 8 for a low energy and a wide gap. First the learned potential PET-MAD-S 1.6 quenched them from the melt at about 50 K/ps, with springs to keep hot anions from pairing. r²SCAN then aged each by keeping whichever of over 100 local disturbances lowered it, and r²SCAN+rVV10 relaxed it to zero stress. Plain r²SCAN then relaxed its atoms once more. Each site is a random hollow of a cell. The film only relaxes about the defect, and isn't melted or annealed with it, so an impurity that was there during growth may be bonded otherwise. The search can move the defect by a bond or more, and to another place at each charge. Our plane-wave PAW DFT code relaxed each charge at fixed volume and spin, first in r²SCAN (500 eV) from distorted starts and from the neighbouring charges' structures, and then in HSE06 (450 eV) from the best of those, at the k-point (¼, ¼, ¼), with Γ too for the band edges. Spin–orbit coupling and zero-point motion are left out. Charged cells have Kumagai and Oba's correction, and vertical levels that of Gake et al., both in our own code, with the film's dielectric constants from perturbation theory in r²SCAN, at Γ in one to three of its cells.", "known_error": "In our tests, mostly on vacancies, H and main-group guests in oxides and nitrides, a site's thermodynamic level in HSE06 moved by 0.05 eV in VASP at the same structures (root mean square), by 0.2 in a cell four times as large, and by 0.2 with 60% more starts, which moved a mean of six sites by 0.1. Most hardly moved, and a few by 1 eV or more. Those starts moved HSE06's vertical levels by 0.4 eV, and formation energies in both HSE06 and r²SCAN by 0.2, apart from two sites in Si₃N₄. Where we compared them, HSE06's gaps of such cells lay from about 1.5 eV under measured ones (SiO₂ and AlN) to about 1 over (Nb₂O₅), so whether a level near an edge is in a real film's gap isn't settled.", "check_against_measurements": "In HSE06, eleven vertical levels in amorphous oxides were 0.9 eV from measured absorption, photoemission and detrapping energies (root mean square), which misses our bar of 0.6, though an absorption also has the attraction that these leave out. The error in a change was 1.2 eV, against 2.1 for predicting none. HSE06's thermodynamic levels in two silicate glasses failed against redox potentials in melts: under 80% of pairs were in order, and changes were worse than predicting none. A melt compensates each charge and these cells don't, and the errors follow the defect's charge, by about 1 eV for each unit.", "definitions": "A level is the Fermi level at which two relaxed charges are equal in energy, whatever barrier lies between them. A vertical level keeps the atoms of its first charge, and has no attraction between electron and hole. Each method's edges are its own highest filled and lowest empty levels of the same cell with nothing added. They can be tail states, and they and the film's own traps can lie on the miscoordinated atoms that a fast quench leaves. U is the level at which a charge gains an electron less that at which it loses one. It is given only at sites where every carrier is on or beside the defect, so its mean needn't be the difference of the mean levels. A carrier counts as spread if under about half of it lies in a sphere of 15 atoms' volume. So small a cell can't hold a shallow, hydrogen-like state. A state with no unpaired electron is spin-restricted. Each method has its own state of each charge, which is the lowest that it found, except that one with a spread carrier has to be 0.7 eV lower to count, and one with a carrier trapped elsewhere 0.5 eV. Charges that weren't tried can be lower, as the film itself can trap further carriers. A bond is any contact within 0.45 Å of the covalent radii's sum that no third atom bridges at over 80°. Formation energies have the Fermi level at the method's own valence edge, and exchange atoms with Cl₂ molecules. They leave out what the glass itself gained, where undoing the defect shows a gain. An atom's spin or share is that in its Voronoi cell.", "charges_tried": ["+1", "0", "−1"], "site": "3 of 6", "place_angstrom": [1.2, 7.89, 0.95], "the_host_cells_atoms_by_number_of_bonds_in_r2scan": {"Ga": {"4": 22, "5": 18, "6": 2}, "O": {"2": 3, "3": 56, "4": 4}}, "structure_before_relaxing_made_from_the_r2scan_host": {"lattice_angstrom": [[10.806, -0.07, -0.035], [-0.07, 10.583, -0.112], [-0.035, -0.112, 10.745]], "positions_angstrom": {"Ga1": [9.25, 9.66, 7.67], "Ga2": [9.23, 6.94, 7.1], "Ga3": [9.33, 4.71, 9.43], "Ga4": [7.07, 9.95, 10.01], "Ga5": [5.19, 6.93, 9.35], "Ga6": [2.98, 9.05, 2.95], "Ga7": [3.52, 6.32, 3.69], "Ga8": [4.7, 2.98, 5.58], "Ga9": [5.3, 7.41, 1.64], "Ga10": [4.58, 8.32, 5.96], "Ga11": [6.98, 2.64, 0.25], "Ga12": [6.96, 1.22, 7.16], "Ga13": [1.47, 4.55, 2.58], "Ga14": [0.19, 9.32, 2.29], "Ga15": [6.44, 6.15, 4.71], "Ga16": [2.56, 6.43, 0.53], "Ga17": [10.35, 1.29, 6.19], "Ga18": [8.07, 5.56, 0.99], "Ga19": [10.37, 1.89, 3.12], "Ga20": [6.03, 4.12, 8.46], "Ga21": [1.74, 10.31, -0.12], "Ga22": [2.32, 7.9, 8.3], "Ga23": [1.24, 3.4, 8.19], "Ga24": [3.61, 5.46, 6.91], "Ga25": [7.68, 8.98, 5.11], "Ga26": [8.5, 3.92, 6.48], "Ga27": [1.06, 5.81, 5.72], "Ga28": [9.66, 6.29, 3.71], "Ga29": [7.96, 0.65, 2.39], "Ga30": [4.7, 3.48, 2.39], "Ga31": [4.65, 10.1, 8.8], "Ga32": [5.39, 0.29, 4.36], "Ga33": [8.11, 8.37, 2.28], "Ga34": [7.47, 3.68, 3.42], "Ga35": [2.36, 1.11, 4.75], "Ga36": [1.15, 9.05, 5.66], "Ga37": [2.24, 0.47, 7.78], "Ga38": [9.81, 0.41, 0.25], "Ga39": [1.0, 3.13, 0.18], "Ga40": [4.85, 0.37, 1.41], "Ga41": [10.54, 7.56, 10.1], "Ga42": [3.93, 2.06, 10.05], "O43": [7.3, 3.02, 7.6], "O44": [4.03, 2.16, 1.29], "O45": [7.8, 7.31, 4.15], "O46": [8.97, 5.25, 7.72], "O47": [2.43, 10.4, 5.97], "O48": [5.88, 9.41, 5.22], "O49": [7.6, 4.71, 5.08], "O50": [1.52, 7.55, 6.65], "O51": [6.42, -0.01, 8.35], "O52": [4.71, 4.01, 7.12], "O53": [0.65, 1.14, 10.65], "O54": [0.64, 2.98, 2.08], "O55": [6.47, 5.82, 8.82], "O56": [2.88, 5.59, 5.24], "O57": [3.67, 0.01, 10.57], "O58": [6.49, 3.72, 1.75], "O59": [2.41, 3.07, 9.69], "O60": [0.94, 1.73, 7.51], "O61": [1.57, 7.26, 9.98], "O62": [0.52, 1.32, 4.57], "O63": [8.13, 8.39, 6.76], "O64": [10.63, 9.95, 6.46], "O65": [3.3, 4.61, 2.74], "O66": [6.13, 0.89, 2.8], "O67": [9.85, 7.72, 2.46], "O68": [3.65, 0.28, 3.68], "O69": [5.66, 8.67, 9.78], "O70": [8.1, 9.8, 3.56], "O71": [9.49, 6.14, 10.61], "O72": [8.54, 1.73, 0.84], "O73": [4.73, 9.13, 1.98], "O74": [5.32, 6.62, 6.1], "O75": [4.41, 6.54, 0.26], "O76": [7.93, 4.1, 10.45], "O77": [6.15, 0.88, 0.12], "O78": [3.61, 6.48, 8.43], "O79": [10.01, 7.96, 8.4], "O80": [10.68, 3.52, 9.43], "O81": [7.88, 9.71, 0.99], "O82": [1.64, 4.89, 7.27], "O83": [8.57, 0.55, 6.6], "O84": [5.33, 6.34, 3.2], "O85": [2.98, 2.71, 5.21], "O86": [10.66, 9.24, 0.26], "O87": [1.43, 5.0, 0.78], "O88": [1.9, 9.82, 1.63], "O89": [10.09, 0.29, 2.22], "O90": [3.86, 1.15, 8.33], "O91": [1.13, 9.03, 3.87], "O92": [0.55, 5.44, 3.86], "O93": [7.11, 7.12, 1.27], "O94": [5.56, 3.56, 4.05], "O95": [5.72, 1.45, 5.79], "O96": [3.53, 8.1, 4.49], "O97": [8.68, 5.05, 2.66], "O98": [2.68, 7.2, 2.23], "O99": [8.57, 2.17, 3.53], "O100": [9.99, 3.09, 6.06], "O101": [3.92, 8.87, 7.59], "O102": [8.78, 10.36, 9.31], "O103": [1.69, 9.66, 8.81], "O104": [5.48, 3.07, 9.85], "O105": [10.1, 6.5, 5.55], "Cl106": [1.2, 7.89, 0.95]}}, "gap_in_hse06_ev": 3.79, "gap_in_r2scan_ev": 2.62, "levels": [{"charges": "+1/0", "above_valence_edge_in_hse06_ev": 2.32, "below_conduction_edge_in_hse06_ev": 1.47, "above_valence_edge_in_r2scan_ev": 1.24}, {"charges": "0/−1", "above_valence_edge_in_hse06_ev": 1.31, "below_conduction_edge_in_hse06_ev": 2.48, "above_valence_edge_in_r2scan_ev": 0.59}, {"charges": "+1/−1", "above_valence_edge_in_hse06_ev": 1.81, "below_conduction_edge_in_hse06_ev": 1.98, "above_valence_edge_in_r2scan_ev": 0.92}], "vertical_levels": [{"from_charge": "0", "to_charge": "−1", "above_valence_edge_in_hse06_ev": 3.53, "below_conduction_edge_in_hse06_ev": 0.26}], "u_by_charge_in_hse06_ev": {"0": -1.01}, "states_in_hse06": [{"charge": "+1", "unpaired_electrons": 0, "carriers": "on or beside the defect", "lowest_of_the_charges_tried_at_fermi_levels": "below 1.81 eV", "formation_energy_in_hse06_ev": -0.01, "formation_energy_in_r2scan_ev": 0.52, "correction_included_in_hse06_ev": 0.31, "bonds_of_the_added_Cl": "O at 1.67 Å", "new_bonds_between_anions": ["O87–Cl106 at 1.67 Å"], "unpaired_electrons_tried_in_either_method": [0, 2], "starts": {"HSE06": 1, "r²SCAN": 26}, "largest_force_ev_per_angstrom": 0.014, "relaxed_positions_of_atoms_that_moved_over_0.15_angstrom": {"Ga2": [9.95, 6.99, 6.99], "Ga5": [5.08, 6.95, 9.18], "Ga7": [3.34, 6.27, 3.67], "Ga13": [2.11, 3.57, 3.39], "Ga15": [6.2, 5.9, 4.66], "Ga17": [10.43, 1.37, 6.32], "Ga19": [10.52, 2.06, 3.25], "Ga20": [5.84, 4.1, 8.34], "Ga23": [1.33, 3.39, 8.44], "Ga24": [3.36, 5.39, 6.74], "Ga25": [7.63, 8.82, 5.06], "Ga26": [8.49, 4.1, 6.59], "Ga27": [0.58, 4.65, 5.67], "Ga28": [9.23, 6.4, 3.84], "Ga30": [4.86, 3.56, 2.3], "Ga32": [5.49, 0.17, 4.32], "Ga33": [8.07, 8.46, 2.12], "Ga35": [2.33, 0.84, 4.72], "Ga39": [1.1, 2.89, 0.31], "O44": [4.17, 2.17, 1.34], "O45": [7.56, 7.16, 4.23], "O46": [9.22, 5.38, 7.73], "O47": [2.53, 10.32, 6.06], "O50": [1.12, 7.57, 6.83], "O52": [4.49, 3.9, 6.99], "O54": [1.18, 2.52, 2.11], "O55": [6.3, 5.8, 8.61], "O56": [2.53, 5.34, 5.04], "O59": [2.49, 2.98, 9.85], "O60": [1.09, 1.85, 7.52], "O62": [0.53, 1.25, 4.71], "O63": [8.71, 8.38, 6.42], "O64": [10.86, 10.12, 6.74], "O65": [3.37, 4.59, 2.59], "O67": [9.72, 7.81, 2.67], "O68": [3.72, 0.13, 3.73], "O70": [7.87, 9.73, 3.51], "O71": [9.34, 6.22, 10.57], "O74": [5.02, 6.42, 5.98], "O78": [3.44, 6.36, 8.34], "O79": [9.93, 8.04, 8.51], "O80": [10.75, 3.54, 9.64], "O82": [1.57, 4.72, 7.25], "O83": [8.68, 0.65, 6.65], "O84": [5.17, 6.37, 3.17], "O85": [3.07, 2.55, 4.69], "O86": [10.55, 9.21, 0.43], "O87": [1.6, 4.93, 0.67], "O89": [10.05, 0.38, 2.34], "O91": [1.12, 9.21, 3.95], "O92": [0.44, 3.84, 4.06], "O94": [5.61, 3.78, 4.05], "O96": [3.34, 8.01, 4.54], "O100": [10.04, 3.23, 6.3], "O101": [3.92, 8.69, 7.61], "O103": [1.77, 9.59, 8.92], "O105": [10.24, 6.08, 5.33], "Cl106": [0.37, 5.36, 1.7]}}, {"charge": "0", "unpaired_electrons": 1, "carriers": "on or beside the defect", "formation_energy_in_hse06_ev": 2.31, "formation_energy_in_r2scan_ev": 1.77, "bonds_of_the_added_Cl": "Ga at 2.39 Å", "atoms_with_most_spin": [{"atom": "O87", "spin": 0.73, "from_the_added_atom_angstrom": 2.4, "bonds": "Ga at 1.83, Ga at 2.00 Å"}, {"atom": "Cl106", "spin": 0.19}], "other_minima": [{"uncorrected_energy_over_this_in_hse06_ev": 0.08, "unpaired_electrons": 1}], "unpaired_electrons_tried_in_either_method": [1], "starts": {"HSE06": 2, "r²SCAN": 25}, "largest_force_ev_per_angstrom": 0.023, "relaxed_positions_of_atoms_that_moved_over_0.15_angstrom": {"Ga2": [9.93, 7.0, 7.01], "Ga3": [9.43, 4.78, 9.51], "Ga5": [5.1, 6.94, 9.13], "Ga8": [4.72, 2.91, 5.4], "Ga11": [7.03, 2.73, 0.14], "Ga13": [2.09, 3.76, 3.46], "Ga14": [0.13, 9.47, 2.39], "Ga19": [10.51, 2.12, 3.26], "Ga20": [5.81, 4.1, 8.3], "Ga23": [1.29, 3.38, 8.43], "Ga24": [3.36, 5.38, 6.69], "Ga26": [8.4, 4.13, 6.65], "Ga27": [0.39, 4.6, 5.76], "Ga28": [9.45, 6.45, 3.67], "Ga29": [8.05, 0.82, 2.4], "Ga30": [4.83, 3.51, 2.25], "Ga32": [5.6, 0.15, 4.24], "Ga33": [7.91, 8.54, 2.19], "Ga35": [2.33, 0.87, 4.69], "Ga39": [1.11, 3.02, 0.36], "Ga41": [10.52, 7.61, 10.24], "O46": [9.23, 5.38, 7.77], "O50": [1.11, 7.59, 6.83], "O52": [4.49, 3.89, 6.94], "O54": [1.15, 2.66, 2.16], "O55": [6.31, 5.8, 8.5], "O56": [2.64, 5.31, 4.97], "O59": [2.48, 3.04, 9.82], "O60": [1.05, 1.85, 7.5], "O62": [0.5, 1.23, 4.7], "O63": [8.66, 8.37, 6.51], "O64": [10.82, 10.1, 6.71], "O65": [3.39, 4.62, 2.52], "O66": [6.17, 1.06, 2.73], "O67": [9.61, 8.07, 2.69], "O68": [3.76, 0.15, 3.75], "O70": [7.7, 9.88, 3.56], "O73": [4.93, 9.21, 2.01], "O74": [5.07, 6.5, 5.99], "O75": [4.46, 6.53, 0.07], "O76": [7.91, 4.22, 10.34], "O77": [6.16, 0.96, -0.02], "O78": [3.44, 6.37, 8.27], "O79": [9.93, 8.0, 8.57], "O80": [10.71, 3.5, 9.62], "O81": [7.89, 9.87, 0.92], "O82": [1.54, 4.7, 7.2], "O85": [3.03, 2.58, 4.67], "O87": [1.54, 4.96, 0.56], "O89": [10.05, 0.45, 2.32], "O91": [1.13, 9.22, 3.93], "O92": [0.4, 3.82, 4.16], "O96": [3.36, 8.03, 4.52], "O98": [3.14, 7.31, 2.07], "O100": [9.93, 3.2, 6.35], "O105": [10.16, 6.07, 5.36], "Cl106": [0.68, 6.11, 2.51]}}, {"charge": "−1", "unpaired_electrons": 0, "lowest_of_the_charges_tried_at_fermi_levels": "above 1.81 eV", "formation_energy_in_hse06_ev": 3.62, "formation_energy_in_r2scan_ev": 2.36, "correction_included_in_hse06_ev": -0.04, "bonds_of_the_added_Cl": "Ga at 2.35, Ga at 2.36 Å", "unpaired_electrons_tried_in_either_method": [0], "starts": {"HSE06": 1, "r²SCAN": 19}, "largest_force_ev_per_angstrom": 0.043, "relaxed_positions_of_atoms_that_moved_over_0.15_angstrom": {"Ga2": [9.96, 6.97, 7.01], "Ga5": [5.11, 6.94, 9.18], "Ga9": [5.09, 7.37, 1.64], "Ga13": [1.53, 4.28, 2.49], "Ga14": [0.08, 9.45, 2.4], "Ga15": [6.28, 6.01, 4.76], "Ga19": [10.5, 2.13, 3.25], "Ga24": [3.42, 5.38, 6.77], "Ga26": [8.59, 4.11, 6.56], "Ga27": [0.75, 4.72, 5.52], "Ga28": [9.35, 6.46, 3.75], "Ga29": [8.02, 0.83, 2.4], "Ga32": [5.62, 0.17, 4.26], "Ga33": [7.82, 8.56, 2.2], "Ga39": [1.04, 2.97, 0.11], "O45": [7.63, 7.21, 4.28], "O46": [9.21, 5.39, 7.77], "O48": [5.85, 9.33, 5.37], "O50": [1.11, 7.58, 6.83], "O53": [0.59, 1.01, 10.51], "O54": [0.85, 2.66, 1.89], "O55": [6.39, 5.86, 8.59], "O56": [2.53, 5.54, 5.14], "O59": [2.44, 2.9, 9.65], "O63": [8.66, 8.36, 6.51], "O64": [10.81, 10.05, 6.65], "O66": [6.14, 1.08, 2.72], "O67": [9.48, 8.12, 2.79], "O70": [7.58, 9.88, 3.6], "O73": [4.87, 9.21, 2.01], "O74": [5.05, 6.5, 6.02], "O75": [4.45, 6.5, 0.09], "O77": [6.12, 0.96, -0.01], "O78": [3.46, 6.38, 8.34], "O79": [9.94, 7.99, 8.56], "O81": [7.83, 9.88, 0.94], "O82": [1.59, 4.72, 7.21], "O83": [8.7, 0.62, 6.65], "O86": [10.54, 9.22, 0.44], "O87": [1.64, 4.8, 0.67], "O89": [9.99, 0.42, 2.33], "O92": [0.44, 3.89, 3.94], "O95": [5.88, 1.43, 5.67], "O96": [3.38, 8.06, 4.49], "O97": [8.55, 5.14, 2.68], "O98": [3.11, 7.27, 2.06], "O100": [10.12, 3.21, 6.22], "O101": [3.88, 8.73, 7.61], "O105": [10.16, 6.02, 5.38], "Cl106": [0.65, 6.46, 2.74]}}]}